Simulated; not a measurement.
{"formula": "Y2O3", "space_group": "Ia-3", "property": "point defect", "of": {"defect": "P on O's site"}, "method": {"name": "r²SCAN supercell at one k-point, searched from several starting structures in PBEsol, corrected for its size, and set against HSE06's band edges, with the energies of the states that are stable or nearly so from a larger supercell of 160 atoms", "program": "VASP 6.6.1, with our DFT code for the band edges and the permittivity, and pydefect 0.10.1 for the correction", "known_error": "This sort of defect wasn't checked systematically, but donors' levels deeper than 0.1 eV were 0.4 eV from measured ones on average, and anion vacancies' 0.6 eV; formation energies were 0.5 eV off for Schottky and Frenkel pairs, nearly all in halides, and a like calculation of neutral oxygen vacancies was 0.8 eV off; those tests had no larger supercell."}, "notes": ["The remaining notes are on the crystal's structure and ground state.", "The gap in r²SCAN is typically 20 to 30% too narrow, by our tests."], "caution": "Some of these results are doubtful; see the notes after them.", "values": {"host_band_gap_eV": 5.65, "stable_charges": [3, 1, -1], "further_charges_may_be_stable": true, "transition_levels": [{"charges": "+3/+1", "above_valence_band_eV": 2.34, "below_conduction_band_eV": 3.31}, {"charges": "+1/-1", "above_valence_band_eV": 3.41, "below_conduction_band_eV": 2.24}], "formation_energy_with_fermi_level_at_valence_band_top_eV": {"+3": -4.67, "+2": -1.91, "+1": 0.02, "0": 3.61, "-1": 6.84}, "formation_energy_with_fermi_level_in_mid_gap_eV": 2.84, "growth_for_these_energies": {"favours_the_defect": "most", "chemical_potentials_from_elements_at_0_K_eV": {"P": -0.09, "O": -4.01}, "in_equilibrium_with": ["solid YP from the Materials Project", "solid YPO₄ from the Materials Project"]}, "capture_of_a_carrier": {"charge_before": -1, "captures": "hole", "zero_phonon_line_eV": 3.23, "relaxation_energy_eV": 0.93, "mean_phonon_energy_meV": 52, "huang_rhys_factor": 17.8, "classical_barrier_to_nonradiative_capture_eV": 1.42, "emission_peak_if_radiative_eV": 2.3, "emission_width_at_300_K_eV": 0.59}}, "structure": {"cell": {"a": 10.61}, "sites": [["Y", "8a", 0, 0, 0], ["Y", "24d", 0.2826, 0, 0.25], ["O", "48e", 0.0983, 0.1408, 0.6299]], "relaxed_in": "r²SCAN", "starting_structure": "a measured one from the Crystallography Open Database"}, "ground_state": {"method": "r²SCAN", "program": "our DFT code", "energy_above_hull_meV_per_atom": 0, "magnetic_order": "none"}, "notes_on_the_results": {"notes": ["Charges from +3 to −1 were calculated, in a supercell of 80 atoms whose images lie 10.6 Å apart. There, at one mean-value k-point, away from Γ, VASP relaxed 40 defect structures with PBEsol, and then, with r²SCAN, the best at each charge that the defect held. A relaxation stops, often at its first step in the second functional, once it is predicted to gain under 4 meV more in the first or 8 meV in the second, and that gain is counted. One that runs out of steps may have up to 50 meV left. The size correction (after Kumagai and Oba) uses a static permittivity of 12.8.", "Aligned by the mean electrostatic potential, HSE06's valence-band top lies 0.74 eV below r²SCAN's, and its conduction-band bottom 0.24 eV above r²SCAN's, whose gap is 4.67 eV with the supercell's settings. Unless it is said below, a deep level stays put while those edges move, so its depth changes by that edge's shift.", "With r²SCAN, VASP also relaxed the states that are stable or nearly so in a larger supercell, of 160 atoms whose images lie 15.0 Å apart, and corrected them likewise. That changed their energies by +0.10 eV at +3, +0.04 eV at +2, −0.02 eV at +1, −0.06 eV at 0 and −0.05 eV at −1. The results include those changes, while the structures, the relaxation that follows a capture and any other state's energy are the first cell's. Counting from the valence-band top, the first cell alone gave (+3/+1) at 2.40 eV; (+1/−1) at 3.42 eV.", "The level (+3/+1) takes more than one electron at once (negative U), and there the charge +2 lies 0.41 eV higher. The level (+1/−1) takes more than one electron at once (negative U), and there the charge 0 lies 0.18 eV higher.", "At a charge of −1, it has 4 Y at 2.50 to 2.81 Å and 1 O at 2.85 Å, where O had 4 Y at 2.25 to 2.33 Å, and lies 0.6 Å off the site. At a charge of +1, it has 1 O at 1.76 Å, where O had 4 Y at 2.25 to 2.33 Å (of which 4 Y are now 2.58 to 3.85 Å away), and lies 1.5 Å off the site. At a charge of +3, it has 2 O at 1.67 Å, where O had 4 Y at 2.25 to 2.33 Å (of which 4 Y are now 2.81 to 4.73 Å away), and lies 2.3 Å off the site.", "At a charge of −1 the defect can capture a hole from the valence-band top, which frees 3.23 eV. The atoms then move, by 3.3 amu^½ Å in mass-weighted distance, and give 0.93 eV to phonons, so the emission peaks at 2.30 eV. Of that relaxation, 0.33 eV is the correction for the cell's size, mostly for the ions' polarisation beyond it. The motion and its forces are only those within the cell. By the forces that set off that motion, the phonons' mean energy is 52 meV, and so the Huang–Rhys factor is 18. That makes the band 0.52 eV wide at half its height in the cold, and 0.59 eV at 300 K. The two states' parabolas cross 1.4 eV up, which is the classical barrier to capture without light. Any error in HSE06's gap passes into these energies. This capture is at the level (0/−1), 3.23 eV above the valence-band top and 2.42 eV below the conduction-band bottom. That isn't among the levels above, since the state at a charge of 0 misses being stable by 0.18 eV where it comes nearest. In that state, with one unpaired electron and 64% of the atoms' spin on one P and one O, it has 1 O at 2.34 Å and 3 Y at 2.53 to 2.64 Å, where O had 4 Y at 2.25 to 2.33 Å (of which 1 Y is now 3.27 Å away), and lies 1.0 Å off the site. Stiff modes rule the phonons' mean energy, so the Huang–Rhys factor is a lower bound. The hole is taken from its band's edge, though by this method it first traps itself in this crystal, by 0.51 eV, which would lower the zero-phonon line by as much. In our tests in GaN, this method's emission peaks were 0.15 to 0.9 eV too low.", "At a charge of +3 at least one starting structure didn't settle, or rearranged the whole cell, and is left out.", "O₂ is taken as no richer than at 1000 K and 1 bar, and all else is at 0 K. With the Fermi level less than 1.56 eV above the valence-band top its energy is below zero, so it would form until it had pushed the Fermi level back.", "The size correction reaches 1.5 eV in the first supercell, so the energy at a charge of +3 is less sure. No charge more positive than +3 was calculated, though it may reach one, so a level may be missing, and the formation energy too high. At a charge of +3 it has moved so far that it is really an interstitial beside a vacancy. Only the nearest neighbours are listed, so longer bonds may be left out. HSE06 often makes so wide a gap too narrow, by a few tenths of an eV or, in the widest, by over 2 eV, so levels may lie further from one edge or both than is given, and one just inside the true gap may be missed. The edges' error also passes into the formation energies of charged states, and of those with a shallow or localised carrier.", "The functionals r²SCAN and HSE06 agree that this defect can turn positive (a donor level) or negative (an acceptor level), and that it is stable at a charge of +3, +1 and −1. A level counts here however deep it is, and needn't dope the crystal. Further charges may be stable in each. Of the levels that can be compared, (+3/+1) differs most: r²SCAN and HSE06 put it 41% and 43% of the way up their gaps, and differ by 2% of the gap. These results aren't independent: the hybrid starts from r²SCAN's structures and spins and tries no other charge, and r²SCAN takes HSE06's band edges. The defect wasn't calculated in DD-RSH-CAM.", "The remaining notes are on the crystal's structure and ground state.", "Only estimates put some other structures of this formula higher, so one may still be lower. They rest partly on a stored DFT result in ABINIT's r²SCAN, shifted by a fit to the scale of our DFT code's r²SCAN, and partly on structures that a learned potential relaxed, and DFT didn't."]}, "run_times": {"this_property": ["Our DFT code, r²SCAN single point (40 atoms, 3×3×3 k-mesh): 11 s on 4 vCPUs (Intel Xeon 6975P-C).", "Our DFT code, HSE06 single point with band energies (40 atoms, 2×2×2 k-mesh, bands at 2 k-points): 1.7 min on 16 vCPUs (AMD EPYC).", "Our DFT code, r²SCAN single point with band energies (40 atoms, 32 k-points, bands at 4 k-points): 79 s on 4 vCPUs (AMD EPYC 7R43).", "Our DFT code, r²SCAN DFPT Γ-point phonons, permittivity and Born charges with their ground state (40 atoms, 3×3×3 k-mesh, further k-points of its own for the field's response): 6 s on one H100 GPU.", "pydefect, finite-size charge corrections, 45 runs: 2 to 3 s each on 4 vCPUs, summing to 94 s.", "Its runs, timed or not, include those on the perfect crystal, and any on an element, but not those behind its hull of competing phases."]}}